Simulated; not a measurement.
{"formula": "CaSbF5", "space_group": "Cc", "property": "refractive index and optical absorption", "method": {"name": "r²SCAN by independent particles, moved to HSE06's gap, without excitons, local fields, phonons or spin–orbit coupling", "program": "dft", "known_error": "In our tests on 54 crystals with direct gaps over 1.2 eV, it missed the refractive index measured below the gap by 3% on average, while Abbe numbers were about a quarter too high, and absorption near the edge was often only half the measured."}, "notes": ["If p, d or f levels of Sb form a band edge, spin–orbit coupling mixes them, which can brighten a weak or forbidden transition, though not one that parity forbids, and can shrink the spread between polarisations.", "The onsets rest on HSE06's gap, which is too narrow in such halides, and leave out excitons, which lower a real edge and so take back part of that error. In our tests on five, that gap lay from 1.5 eV under the measured edge of absorption to 0.3 above it.", "Coordinates of k are in the reciprocal axes of the conventional cell.", "The remaining notes are on the crystal's structure and ground state.", "The gap of a halide in r²SCAN is typically 25 to 35% too narrow, by our tests."], "values": {"refractive_index_at_long_wavelengths": 1.55, "electronic_permittivity": 2.42, "refractive_index_at_589_nm": 1.57, "refractive_index_at_589_nm_by_polarisation": {"at 28° from c": 1.53, "at 47° from a": 1.59, "along b": 1.6}, "birefringence_at_long_wavelengths": 0.058, "birefringence_at_589_nm": 0.063, "abbe_number": 43, "onset_of_direct_absorption_at_1_per_μm_eV": 6.35, "onset_above_band_gap_eV": 0.3, "onset_of_direct_absorption_at_10_per_μm_eV": 6.51, "direct_absorption_at_589_nm_per_μm": 0, "efficiency_of_an_ideal_solar_cell_0.5_μm_thick_by_direct_absorption_percent": 0.0}, "structure": {"cell": {"a": 8.476, "b": 6.852, "c": 8.442, "beta": 108.54}, "sites": [["Ca", "4a", 0, 0.0042, 0], ["Sb", "4a", 0.013, 0.4555, 0.7748], ["F", "4a", 0.0238, 0.122, 0.7554], ["F", "4a", 0.2315, 0.4984, 0.9799], ["F", "4a", 0.2615, 0.0773, 0.1513], ["F", "4a", 0.4439, 0.1603, 0.4585], ["F", "4a", 0.4496, 0.2151, 0.8579]], "relaxed_in": "r²SCAN", "starting_structure": "a calculated one from the Alexandria database"}, "ground_state": {"method": "r²SCAN", "program": "dft", "energy_above_hull_meV_per_atom": 61, "magnetic_order": "none"}, "notes_on_the_results": {"notes": ["Every transition is moved up by 0.87 eV, which makes the least direct gap 6.06 eV, as in HSE06. That is also its band gap, to within 0.02 eV.", "The transition across r²SCAN's least direct gap, at the zone-boundary point k = (0.5, 0.5, 0), is weak: its Kane energy 2|p|²/m is 0.05 eV, as a mean over polarisations. The first transition at that point whose mean Kane energy is 1 eV or more lies 0.40 eV higher.", "Some polarisation reaches 1 per μm at 6.18 eV, and at 6.45 eV all of them do, a spread of 0.26 eV. The first polarisation lies at 5° from c and the last at 7° from a, 83° apart.", "Up to 13 eV, the mean ε₂, smoothed by 0.1 eV, has 5 peaks, of which the lowest in energy and the most prominent are 3.3 at 7.0 eV, 3.3 at 7.8 eV, 2.2 at 11.4 eV and 1.9 at 12.6 eV.", "The remaining notes are on the crystal's structure and ground state.", "Another structure of this formula, one from the Materials Project in space group Cmcm, lies 51 meV per atom below the crystal."]}, "run_times": {"this_property": ["HSE06 single point with band energies (14 atoms, 30 k-points, bands at 4 k-points): 19 s on 16 vCPUs (AMD EPYC).", "r²SCAN single point with independent-particle optics (14 atoms, 75 k-points, 118 bands, k·p interpolation between the k-points): 73 s on 4 vCPUs (Intel Xeon).", "r²SCAN single point with independent-particle optics (14 atoms, 75 k-points, 1 k-point for the optics, 40 empty bands): 28 s on 4 vCPUs (AMD EPYC).", "Together these used 12 vCPU-minutes."]}}